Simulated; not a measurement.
{"material": "amorphous La₂Si₂O₇ on InP", "family": "amorphous insulators on silicon, germanium and other cubic channels", "design": {"channel": "InP", "host": "La", "guest": "Si", "share": 0.5, "nitrogen": 0}, "what": "one cell of amorphous La₂Si₂O₇", "formula": "La18O63Si18", "method": "Quenched from the melt with the learned potential PET-MAD, which also gave the vibrations, and relaxed with its cell in r²SCAN (our DFT code). The gap with vibrations is from one snapshot, so its difference from the gap at rest is noisy. A gap is at Γ. It passes over one filled level for every 20 anions, and up to as many empty ones that are spread over fewer than ten atoms. The optical permittivity is from r²SCAN in VASP.", "check_against_measurements": {"summary": "This method failed its check, against internal photoemission from one group on 12 channels and photoemission from seven groups on silicon. Between channels, a change in the insulator's conduction edge over the channel's valence edge was 0.68 eV off (root mean square), where 0.5 was allowed and predicting no change gives 0.70. A change of insulator was 0.69 eV off for electrons, against 0.64, and 0.87 for holes, against 0.92. Without silica, both were about twice as far off as predicting no change. Against internal photoemission, the conduction edges of insulators other than silica lay 0.5 eV too low on silicon, on average, and 0.5 eV too high on germanium. Barriers for holes were 0.7 eV too high on average, and Al₂O₃'s and HfO₂'s on silicon 0.9 to 2.3 eV too high. Nine of the alloy channels weren't compared, SiGe among them. The channel's gap, which the barrier for electrons subtracts, is unchecked, as are the density, the permittivity and the bonds.", "properties": {}}, "caveats": ["By our own rule, a cell is partly crystallised if its cations' strongest Bragg peak is over half a perfect crystal's. Glassy ones have 0.15 to 0.4 of it, and some lie between.", "The hybrid's gaps of these glasses can miss those of real films by about 2 eV either way. Silica's is 9.9 eV against a measured 8.9 (Afanas'ev and Stesmans, 2000)."], "quench_ps": 13.8, "partly_crystallised": false, "density_g_cm3": 4.532, "optical_permittivity_zz": 3.188, "gap_ev": {"r2scan": 4.91, "hse06": 5.601, "dielectric_dependent_pbe0": 6.922, "dielectric_dependent_pbe0_with_vibrations": 7.218}, "cations": {"La": {"anions_around": 7.111, "median_bond_angstrom": 2.539}, "Si": {"anions_around": 4.0, "median_bond_angstrom": 1.628}}, "largest_force_left_ev_angstrom": 0.025, "structure_from_learned_potential": {"lattice_angstrom": [[11.364, 0.0, 0.0], [0.0, 11.364, 0.0], [0.0, 0.0, 11.364]], "sites_fractional": [["Si", 0.4625, 0.8201, 0.3604], ["Si", 0.1119, 0.7512, 0.4304], ["O", 0.1448, 0.8039, 0.5578], ["La", 0.8428, 0.559, 0.3301], ["La", 0.4825, 0.5298, 0.5033], ["O", 0.2958, 0.5919, 0.6138], ["Si", 0.4123, 0.0582, 0.8398], ["La", 0.0005, 0.7642, 0.1669], ["O", 0.473, 0.3328, 0.6183], ["O", 0.773, 0.9228, 0.4203], ["Si", 0.9697, 0.2772, 0.4106], ["O", 0.7041, 0.5191, 0.4904], ["O", 0.6065, 0.13, 0.6047], ["La", 0.6624, 0.937, 0.6337], ["O", 0.4281, 0.6921, 0.8147], ["O", 0.1724, 0.1276, 0.0203], ["O", 0.8686, 0.0814, 0.7242], ["Si", 0.2039, 0.7483, 0.9722], ["O", 0.9097, 0.0071, 0.9496], ["O", 0.1081, 0.4675, 0.8854], ["La", 0.7645, 0.0346, 0.2234], ["Si", 0.5578, 0.6563, 0.7591], ["O", 0.0487, 0.3488, 0.3165], ["O", 0.188, 0.7102, 0.8364], ["O", 0.959, 0.7555, 0.414], ["O", 0.9664, 0.9654, 0.2299], ["O", 0.3786, 0.1031, 0.2543], ["O", 0.6931, 0.3862, 0.9782], ["La", 0.9625, 0.3781, 0.7655], ["O", 0.4345, 0.1778, 0.4519], ["Si", 0.0185, 0.0443, 0.3354], ["O", 0.6043, 0.1257, 0.3046], ["La", 0.2708, 0.9847, 0.1334], ["O", 0.9229, 0.1548, 0.3448], ["La", 0.5977, 0.34, 0.2215], ["Si", 0.3548, 0.3526, 0.0414], ["Si", 0.4787, 0.0825, 0.3499], ["Si", 0.6475, 0.766, 0.1961], ["O", 0.0417, 0.903, 0.7872], ["La", 0.2501, 0.2742, 0.3414], ["O", 0.8518, 0.3584, 0.4349], ["O", 0.7862, 0.7356, 0.2035], ["Si", 0.2013, 0.1822, 0.8948], ["Si", 0.7378, 0.3847, 0.5219], ["La", 0.2844, 0.5099, 0.8131], ["Si", 0.8904, 0.8707, 0.4772], ["O", 0.2509, 0.4144, 0.4871], ["O", 0.4866, 0.9527, 0.4156], ["O", 0.4725, 0.2874, 0.0737], ["O", 0.8655, 0.8366, 0.6121], ["O", 0.9247, 0.7716, 0.9442], ["O", 0.6354, 0.8976, 0.1402], ["O", 0.4538, 0.9462, 0.7575], ["O", 0.5763, 0.6821, 0.1033], ["O", 0.2871, 0.2995, 0.9209], ["O", 0.5629, 0.7398, 0.6408], ["Si", 0.8105, 0.057, 0.8518], ["La", 0.775, 0.5828, 0.999], ["O", 0.0325, 0.2379, 0.5317], ["O", 0.1357, 0.6084, 0.4314], ["Si", 0.9937, 0.8938, 0.9189], ["O", 0.6277, 0.311, 0.4593], ["O", 0.9161, 0.3413, 0.9847], ["O", 0.1657, 0.6503, 0.0699], ["O", 0.2617, 0.3613, 0.1516], ["O", 0.9958, 0.9748, 0.4634], ["O", 0.4123, 0.0132, 0.976], ["O", 0.3764, 0.4902, 0.0019], ["O", 0.452, 0.4839, 0.3057], ["O", 0.2729, 0.089, 0.8058], ["O", 0.399, 0.7384, 0.4562], ["O", 0.3308, 0.791, 0.0159], ["O", 0.0825, 0.514, 0.6388], ["O", 0.7664, 0.1859, 0.9008], ["O", 0.5889, 0.7537, 0.3283], ["O", 0.7247, 0.4879, 0.203], ["O", 0.1534, 0.802, 0.3062], ["La", 0.6008, 0.3244, 0.7942], ["La", 0.3382, 0.7968, 0.6549], ["O", 0.9467, 0.57, 0.1492], ["O", 0.5465, 0.5195, 0.7255], ["O", 0.4914, 0.1708, 0.824], ["O", 0.7031, 0.9657, 0.8391], ["La", 0.3757, 0.6228, 0.172], ["O", 0.1496, 0.0888, 0.3194], ["La", 0.9847, 0.6962, 0.7342], ["La", 0.056, 0.0671, 0.6598], ["Si", 0.5338, 0.2318, 0.5421], ["La", 0.5344, 0.8449, 0.9539], ["O", 0.0931, 0.2151, 0.8078], ["O", 0.3946, 0.8293, 0.2375], ["O", 0.8761, 0.5538, 0.8166], ["O", 0.6542, 0.6919, 0.8575], ["La", 0.074, 0.4327, 0.0803], ["O", 0.1154, 0.8699, 0.003], ["O", 0.7651, 0.3507, 0.6547], ["Si", 0.1865, 0.5272, 0.5409], ["Si", 0.7891, 0.2834, 0.0074], ["O", 0.7647, 0.2215, 0.1317]]}, "structure_after_r2scan": {"lattice_angstrom": [[11.827, 0.169, 0.151], [0.169, 11.441, 0.151], [0.151, 0.151, 10.874]], "sites_fractional": [["Si", 0.4678, 0.8232, 0.3504], ["Si", 0.1262, 0.762, 0.4162], ["O", 0.1609, 0.815, 0.5439], ["La", 0.8445, 0.5469, 0.3385], ["La", 0.4868, 0.5287, 0.5092], ["O", 0.2912, 0.5926, 0.6116], ["Si", 0.4172, 0.0486, 0.8385], ["La", 0.9872, 0.7627, 0.1664], ["O", 0.5008, 0.3244, 0.6158], ["O", 0.7837, 0.9183, 0.4211], ["Si", 0.9699, 0.2779, 0.4093], ["O", 0.6943, 0.4998, 0.4948], ["O", 0.6032, 0.0977, 0.5842], ["La", 0.6596, 0.9126, 0.6318], ["O", 0.4148, 0.6941, 0.8262], ["O", 0.1764, 0.135, 0.0131], ["O", 0.9137, 0.1383, 0.7409], ["Si", 0.1896, 0.7505, 0.9752], ["O", 0.9099, 0.0121, 0.9525], ["O", 0.1007, 0.474, 0.8753], ["La", 0.7593, 0.038, 0.2262], ["Si", 0.5379, 0.6492, 0.7672], ["O", 0.033, 0.3582, 0.3066], ["O", 0.1855, 0.718, 0.8323], ["O", 0.9803, 0.7602, 0.4101], ["O", 0.9593, 0.9664, 0.2325], ["O", 0.3579, 0.1013, 0.2608], ["O", 0.7015, 0.3903, 0.9863], ["La", 0.9631, 0.3727, 0.758], ["O", 0.4423, 0.1867, 0.4451], ["Si", 0.0085, 0.0445, 0.3381], ["O", 0.584, 0.1197, 0.2754], ["La", 0.2524, 0.984, 0.1387], ["O", 0.9202, 0.159, 0.3501], ["La", 0.5962, 0.351, 0.2185], ["Si", 0.3493, 0.3612, 0.0511], ["Si", 0.468, 0.0839, 0.3414], ["Si", 0.6611, 0.7668, 0.2038], ["O", 0.0315, 0.9078, 0.775], ["La", 0.2367, 0.2598, 0.3579], ["O", 0.8628, 0.3555, 0.4661], ["O", 0.7923, 0.7298, 0.2227], ["Si", 0.2173, 0.1938, 0.8864], ["Si", 0.7346, 0.3679, 0.5337], ["La", 0.2796, 0.518, 0.821], ["Si", 0.8978, 0.8657, 0.4803], ["O", 0.2536, 0.4173, 0.4808], ["O", 0.4719, 0.953, 0.4131], ["O", 0.4757, 0.3122, 0.0599], ["O", 0.8645, 0.8113, 0.6127], ["O", 0.9225, 0.7762, 0.9459], ["O", 0.6532, 0.895, 0.1354], ["O", 0.455, 0.9338, 0.7577], ["O", 0.6005, 0.6799, 0.1119], ["O", 0.2968, 0.3084, 0.92], ["O", 0.5393, 0.7142, 0.6299], ["Si", 0.8299, 0.0778, 0.8426], ["La", 0.7715, 0.5857, 0.0007], ["O", 0.0566, 0.2366, 0.5159], ["O", 0.1656, 0.6212, 0.4081], ["Si", 0.9865, 0.8976, 0.9144], ["O", 0.6524, 0.2842, 0.4521], ["O", 0.9193, 0.3327, 0.9815], ["O", 0.1459, 0.6493, 0.0717], ["O", 0.2569, 0.3442, 0.1632], ["O", 0.9898, 0.9751, 0.475], ["O", 0.4031, 0.0042, 0.9816], ["O", 0.3452, 0.5029, 0.0257], ["O", 0.4528, 0.4959, 0.305], ["O", 0.288, 0.0967, 0.7972], ["O", 0.3931, 0.7338, 0.4331], ["O", 0.3071, 0.7869, 0.0299], ["O", 0.0761, 0.5252, 0.6133], ["O", 0.7616, 0.185, 0.9139], ["O", 0.5971, 0.7679, 0.3407], ["O", 0.7296, 0.4843, 0.2138], ["O", 0.165, 0.8116, 0.2822], ["La", 0.5864, 0.3181, 0.8207], ["La", 0.3383, 0.7965, 0.6483], ["O", 0.9402, 0.5665, 0.1452], ["O", 0.5201, 0.5109, 0.7518], ["O", 0.5035, 0.1503, 0.8235], ["O", 0.7449, 0.9852, 0.7941], ["La", 0.3308, 0.6325, 0.2122], ["O", 0.1362, 0.0822, 0.3191], ["La", 0.9897, 0.688, 0.7374], ["La", 0.08, 0.0749, 0.6602], ["Si", 0.5486, 0.2175, 0.5354], ["La", 0.5056, 0.825, 0.9829], ["O", 0.1224, 0.2364, 0.7899], ["O", 0.4167, 0.8325, 0.2147], ["O", 0.8755, 0.552, 0.8133], ["O", 0.6358, 0.6955, 0.8521], ["La", 0.069, 0.4299, 0.0797], ["O", 0.1037, 0.8724, 0.0002], ["O", 0.7487, 0.3376, 0.6758], ["Si", 0.1916, 0.5331, 0.5305], ["Si", 0.7948, 0.285, 0.0137], ["O", 0.7698, 0.2307, 0.1487]]}, "run_times": ["r²SCAN and HSE06 on the channel's crystal in our DFT code (8 atoms): 28 s on 16 vCPUs (AMD EPYC).", "melt, quench and vibrations of the glass with PET-MAD, 6 runs (99 atoms): 2,179 to 2,580 s each on 4 vCPUs (AMD EPYC).", "r²SCAN relaxation of the glass in our DFT code, 6 runs (99 atoms): 121 to 336 s each on 16 vCPUs (AMD EPYC, Intel Xeon).", "levels of the glass in our DFT code, once with HSE06 and twice with dielectric-dependent PBE0, 6 runs (99 atoms): 197 to 767 s each on 16 vCPUs (AMD EPYC, Intel Xeon).", "melt and quench of the insulator on the channel with PET-MAD, 10 runs (243 atoms): 645 to 1,238 s each on 16 vCPUs (AMD EPYC, Intel Xeon).", "r²SCAN relaxation of the stack in our DFT code, 10 runs (243 atoms): 267 to 390 s each on 16 vCPUs (AMD EPYC, Intel Xeon)."]}